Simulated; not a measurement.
{"formula": "Ti3SiN4", "space_group": "Pm-3m", "property": "core-level shift in X-ray photoemission", "of": {"line": "Ti 2p", "reference": "titanium, in space group 194"}, "method": {"name": "r²SCAN without spin–orbit coupling, with a core electron lifted to the Fermi level on one atom in a supercell of 64 atoms, and the valence electrons relaxed (ΔSCF). Our own script subtracts the reference crystal's result", "program": "VASP 6.6.1", "known_error": "Our only tests on magnets were ten lines of Fe, Co, Ni, NiO, Co₃Sn₂S₂, CuBi₂O₄ and VN (to which r²SCAN gives moments), of which divalent Cu's lay 1.5 eV below the measured one, and the others from 0.7 below to 0.4 above, while in ionic oxides without moments most lines were about 1 eV too high."}, "notes": ["A positive shift is a higher binding energy than the reference's. The initial-state part is from the level's depth in the ground state, and the screening part is positive where the hole is screened less well than in the reference. Satellites, vibrations and surfaces are left out.", "The level's depth is from the crystal's own cell, and the screening part from two runs of the supercell with the same settings, with the hole and without. There the hole's atom is a species of its own, and the others may have softer PAW files.", "The reference was calculated at its measured structure."], "caution": "The crystal's structure or ground state is in some doubt; see the notes after the results.", "structure": {"cell": {"a": 4.228}, "sites": [["Ti", "3c", 0, 0.5, 0.5], ["Si", "1a", 0, 0, 0], ["N", "1b", 0.5, 0.5, 0.5], ["N", "3d", 0.5, 0, 0]], "relaxed_in": "r²SCAN", "starting_structure": "an ordered model of a disordered alloy, made by putting other elements into a structure from the Materials Project or the Crystallography Open Database and relaxing it with the learned potential PET-OMat"}, "values": {"binding_energy_from_the_fermi_level_eV": 454.67, "binding_energy_shift_eV": 0.87, "initial_state_part_eV": 1.07, "screening_part_eV": -0.2, "counted_from": "the Fermi level", "reference_counted_from": "the Fermi level"}, "ground_state": {"method": "r²SCAN", "program": "our DFT code", "energy_above_hull_meV_per_atom": 467, "magnetic_order": "antiferromagnetic", "kind_of_order_is_decided_in_this_method": false}, "notes_on_the_results": {"notes": ["The spins were started in the crystal's antiferromagnetic order. The reference, titanium, is calculated with no moments allowed, so any shift includes what the moments themselves do.", "The remaining notes are on the crystal's structure and ground state.", "The magnetic order is undecided, since the lowest states are too close to rank with confidence. Only some starts reach its moments, and DFT often gives such a metal moments that the real one lacks, so this one's may not be real."]}, "run_times": {"this_property": ["VASP, r²SCAN ground state with its core levels, 2 runs: 37 s (2 atoms, 6,776 k-points) and 7.3 min (16 atoms, 9×9×9 k-mesh, spin-polarised) on 16 vCPUs.", "VASP, r²SCAN ΔSCF core-level binding energy from a ground state and a core-hole run, 2 runs: 8.3 min (36 atoms, 4×4×4 k-mesh) and 42 min (64 atoms, 54 k-points, spin-polarised) on 16 vCPUs (AMD EPYC).", "Together these used 15 vCPU-hours.", "Its runs, timed or not, include those on its reference."]}}